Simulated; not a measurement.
{"series": "on bare α-Al₂O₃(0001): GaL₃ dissociates at its bond to L", "what_changes": "the ligand L", "about": "These values are gathered from the members' own records, and the series may have further members that aren't given here. A pair of members is compared in the methods that have both. The methods disagree on it if two put it in opposite orders, each by more than any stated margin, and it's otherwise too close to tell if one is within that margin. Signs are counted likewise. A percentage is null where the mean size is within the margin. Agreement between methods doesn't show that they're right.", "quantities": [{"quantity": "the adsorption energy, in eV", "methods_and_checks": ["Plane-wave PAW DFT on slabs in VASP 6.6.1, with no zero-point terms. A learned potential proposed the structures, r²SCAN+rVV10 converged them, and any other method is a single point on those. This sort of step missed our check against measurements. Against 2 measured activation energies of water's and methanol's sticking on Si(001), with zero-point terms added, r²SCAN+rVV10 was off by 0.45 eV on average (123% of their mean size), and too low in each. On the same structures the error was 0.27 eV (74%) in HSE06-D3(BJ), 0.33 eV (92%) in rev-vdW-DF2, 0.15 eV (40%) in RPBE. An apparent activation energy of sticking is only a rough measure of the saddle's energy from the gas. No precursor was checked. These checks, and any counts of repeated searches, are from calculations in our DFT code, another code. On our DFT code's structures for 81 cases, VASP's barriers and energies differed from that code's by a mean 0.016 eV in r²SCAN+rVV10 (1.4% of their mean size), by 0.009 eV or less in HSE06-D3(BJ) and RPBE (under 1%), and by 0.031 eV in rev-vdW-DF2 (3%). In the 38 quickest of 64 cases that were repeated whole, r²SCAN+rVV10's values differed by a median 0.013 eV (1%). But three of those searches ended with another path or site, and had values up to fourfold, or 1.5 eV, apart. RPBE has no dispersion term, so can put a state that dispersion binds, as it does a large adsorbed molecule, far too high. The methods' agreement is therefore also counted without it."], "members": [{"member": "Et", "r²SCAN+rVV10": -2.21, "HSE06-D3(BJ)": -2.25, "rev-vdW-DF2": -1.85, "RPBE": -0.13}, {"member": "Me", "r²SCAN+rVV10": -1.83, "HSE06-D3(BJ)": -1.84, "rev-vdW-DF2": -1.56, "RPBE": -0.29}], "agreement": {"margin": 0.03, "all methods but RPBE": {"on_each_member's_sign": {"agree": 2, "disagree": 0}, "on_each_pair's_order": {"agree": 1, "disagree": 0}}, "all methods": {"on_each_member's_sign": {"agree": 2, "disagree": 0}, "on_each_pair's_order": {"agree": 0, "disagree": 1}}, "HSE06-D3(BJ) against r²SCAN+rVV10": {"on_each_member's_sign": {"agree": 2, "disagree": 0}, "on_each_pair's_order": {"agree": 1, "disagree": 0}, "mean_difference": -0.025, "mean_absolute_difference_as_percent_of_the_mean_size": 1.2, "mean_absolute_difference_in_changes_between_members_as_percent_of_their_mean_size": 7.9}, "rev-vdW-DF2 against r²SCAN+rVV10": {"on_each_member's_sign": {"agree": 2, "disagree": 0}, "on_each_pair's_order": {"agree": 1, "disagree": 0}, "mean_difference": 0.315, "mean_absolute_difference_as_percent_of_the_mean_size": 15.6, "mean_absolute_difference_in_changes_between_members_as_percent_of_their_mean_size": 23.7}, "RPBE against r²SCAN+rVV10": {"on_each_member's_sign": {"agree": 2, "disagree": 0}, "on_each_pair's_order": {"agree": 0, "disagree": 1}, "mean_difference": 1.81, "mean_absolute_difference_as_percent_of_the_mean_size": 89.6, "mean_absolute_difference_in_changes_between_members_as_percent_of_their_mean_size": 142.1}}}, {"quantity": "the reaction energy, in eV", "methods_and_checks": ["Plane-wave PAW DFT on slabs in VASP 6.6.1, with no zero-point terms. A learned potential proposed the structures, r²SCAN+rVV10 converged them, and any other method is a single point on those. This sort of step missed our check against measurements. Against 2 measured activation energies of water's and methanol's sticking on Si(001), with zero-point terms added, r²SCAN+rVV10 was off by 0.45 eV on average (123% of their mean size), and too low in each. On the same structures the error was 0.27 eV (74%) in HSE06-D3(BJ), 0.33 eV (92%) in rev-vdW-DF2, 0.15 eV (40%) in RPBE. An apparent activation energy of sticking is only a rough measure of the saddle's energy from the gas. No precursor was checked. These checks, and any counts of repeated searches, are from calculations in our DFT code, another code. On our DFT code's structures for 81 cases, VASP's barriers and energies differed from that code's by a mean 0.016 eV in r²SCAN+rVV10 (1.4% of their mean size), by 0.009 eV or less in HSE06-D3(BJ) and RPBE (under 1%), and by 0.031 eV in rev-vdW-DF2 (3%). In the 38 quickest of 64 cases that were repeated whole, r²SCAN+rVV10's values differed by a median 0.013 eV (1%). But three of those searches ended with another path or site, and had values up to fourfold, or 1.5 eV, apart. RPBE has no dispersion term, so can put a state that dispersion binds, as it does a large adsorbed molecule, far too high. The methods' agreement is therefore also counted without it."], "members": [{"member": "Et", "r²SCAN+rVV10": -2.65, "HSE06-D3(BJ)": -2.81, "rev-vdW-DF2": -2.32, "RPBE": -0.64}, {"member": "Me", "r²SCAN+rVV10": -2.41, "HSE06-D3(BJ)": -2.48, "rev-vdW-DF2": -2.12, "RPBE": -0.88}], "agreement": {"margin": 0.03, "all methods but RPBE": {"on_each_member's_sign": {"agree": 2, "disagree": 0}, "on_each_pair's_order": {"agree": 1, "disagree": 0}}, "all methods": {"on_each_member's_sign": {"agree": 2, "disagree": 0}, "on_each_pair's_order": {"agree": 0, "disagree": 1}}, "HSE06-D3(BJ) against r²SCAN+rVV10": {"on_each_member's_sign": {"agree": 2, "disagree": 0}, "on_each_pair's_order": {"agree": 1, "disagree": 0}, "mean_difference": -0.115, "mean_absolute_difference_as_percent_of_the_mean_size": 4.5, "mean_absolute_difference_in_changes_between_members_as_percent_of_their_mean_size": 37.5}, "rev-vdW-DF2 against r²SCAN+rVV10": {"on_each_member's_sign": {"agree": 2, "disagree": 0}, "on_each_pair's_order": {"agree": 1, "disagree": 0}, "mean_difference": 0.31, "mean_absolute_difference_as_percent_of_the_mean_size": 12.3, "mean_absolute_difference_in_changes_between_members_as_percent_of_their_mean_size": 16.7}, "RPBE against r²SCAN+rVV10": {"on_each_member's_sign": {"agree": 2, "disagree": 0}, "on_each_pair's_order": {"agree": 0, "disagree": 1}, "mean_difference": 1.77, "mean_absolute_difference_as_percent_of_the_mean_size": 70.0, "mean_absolute_difference_in_changes_between_members_as_percent_of_their_mean_size": 200.0}}}]}